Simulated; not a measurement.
{"title": "Dissociative adsorption, on bare Si(100), with buckled dimers (p(2×2)): SiMe₃Cl dissociates at its bond to Cl", "sort": "dissociative adsorption", "process": "Steps of this sort occur in an inhibitor's adsorption for area-selective deposition. These molecules and this surface are one of many combinations that were calculated for comparison, and need not be a working process.", "equation": "SiMe₃Cl → SiMe₃* + Cl*", "notation": "A star marks what is bound to the surface. Me is methyl.", "surface": "bare Si(100), with buckled dimers (p(2×2))", "molecules": ["SiMe₃Cl, chlorotrimethylsilane"], "series": [{"series": "on several surfaces: SiMe₃Cl dissociates at its bond to Cl", "what_changes": "the surface", "here": "bare Si(100), with buckled dimers (p(2×2))"}, {"series": "on bare Si(100), with buckled dimers (p(2×2)): SiMe₃L dissociates at its bond to L", "what_changes": "the ligand L", "here": "Cl"}, {"series": "on bare Si(100), with buckled dimers (p(2×2)): a precursor of Si dissociates at its bond to Cl", "what_changes": "the rest of the precursor", "here": "SiMe₃Cl"}], "method": {"slab": "The slab was cut from the bulk crystal, with 7 atomic layers and an H-capped back. The lowest 2 layers and their H are held. The cell has r²SCAN+rVV10's own lattice constants. The p(2×2) buckling stands in for the real face's closely related c(4×2). For this record DFT relaxed all but the 32 held atoms of the slab's 72 (Si₅₆H₁₆), in a periodic cell of 10.87 by 10.87 Å at 90° (1.18 nm²) that is 27.5 Å high.", "dft": "Plane-wave PAW DFT in our DFT code, with a cutoff of 510 eV (around which the plane waves fade out), a 2×2 mesh of k-points shifted from Γ by 0.5 and 0.5 of a step, Gaussian smearing of 0.01 eV and a dipole correction. Each gas is one molecule in a box, at the same cutoff. Structures were converged on r²SCAN+rVV10's own forces, to 0.03 eV/Å unless a doubt says otherwise, by our optimiser, in which a learned potential only chooses the next point. Each energy is then a single point with a search for lower electronic states, magnetic ones included. The values in HSE06-D3(BJ), rev-vdW-DF2 and RPBE are such single points on r²SCAN+rVV10's structures, and not those methods' own minima or saddles. RPBE has no dispersion term, so can put a state that dispersion binds, as it does a large adsorbed molecule, far too high.", "search": "Paths were searched with the potential PET-MAD (PET-MAD-S 1.6, learned from r²SCAN without spin), with D3(BJ) added. From 4 choices of reacting atoms it relaxed 208 poses with the bonds half made, tried to climb from 28 of them to saddles, and drove the bonds from 20 other starts, and found 7 paths, repeats included. The choices were of these sorts: with the molecule's Si brought to a Si atom bonded to three Si, and its Cl to a Si atom bonded to three Si, across the bond between those; with the molecule's Si brought to a Si atom bonded to three Si, and its Cl to a Si atom bonded to three Si. A second learned potential made 145 further searches for saddles and relaxed 200 poses of the adsorbed gas. 2 of the lowest paths were then tried in DFT. The record gives one that runs downhill from the gas if there is one, and otherwise the lowest, preferring those without side reactions. Each saddle has a negative curvature in DFT, and was followed down on both sides. A lower path, or another reaction altogether, may exist. Any barrier between the gas and the path's start wasn't searched for in DFT.", "zero_point_terms": "They are harmonic, from the vibrations of 20 atoms at and around the reacting bonds, with all the others held. Each is for r²SCAN+rVV10's own states, and needn't suit a method whose value is between others.", "warnings": "The optimiser's points go through the program's interface for dynamics, which can warn of a trajectory's energy whenever the search jumps to an unrelated structure. A real change of electronic state at a given structure shows against its single point, and is then listed as a doubt."}, "known_errors": ["This sort of step missed our check against measurements. Against 2 measured activation energies of water's and methanol's sticking on Si(001), with zero-point terms added, r²SCAN+rVV10 was off by 0.45 eV on average (123% of their mean size), and too low in each. On the same structures the error was 0.27 eV (74%) in HSE06-D3(BJ), 0.33 eV (92%) in rev-vdW-DF2, 0.15 eV (40%) in RPBE. An apparent activation energy of sticking is only a rough measure of the saddle's energy from the gas. No precursor was checked.", "In 97 random steps of this kind, searched with one potential, a second search with twice the tries found a path more than 0.1 eV lower, or one with no barrier, in 16, where barriers averaged 0.9 eV. Three slower ones hadn't ended, and neither search can find a mechanism that wasn't among its routes.", "On our structures, mostly of non-metals, VASP's single points repeated 133 of r²SCAN+rVV10's barriers to 0.008 eV on average (1% of their mean size), and 159 reaction energies to 0.012 eV (1%). A finer k-mesh moved such values by under 0.01 eV on average (under 1%), and by 0.17 eV at most.", "Energies are electronic ones, extrapolated to no smearing, with no zero-point, thermal or entropy terms and no spin–orbit coupling. They hold for this slab and coverage, and the slab's size wasn't varied for this case."], "doubts": ["Some of these results are doubtful; see the notes after them."], "reacting_bonds": {"site_and_mechanism": "with the molecule's Si brought to a Si atom bonded to three Si, and its Cl to a Si atom bonded to three Si, across the bond between those", "bonds_to_form": ["Si73–Si50", "Cl86–Si53"], "bonds_to_break": ["Si73–Cl86"], "bonds_free_to_break_or_stay": ["Si50–Si53"]}, "outcome": "One saddle was found on the path.", "values": [{"quantity": "barrier", "definition": "The energy of the saddle less that of the path's start.", "eV": {"r²SCAN+rVV10": 0.35, "HSE06-D3(BJ)": 0.34, "rev-vdW-DF2": 0.36, "RPBE": 0.45}, "agreement": "The slab's 3 methods with dispersion span 0.02 eV, or 6% of r²SCAN+rVV10's value.", "zero_point_term_to_add_eV": {"r²SCAN+rVV10": 0.01}}, {"quantity": "saddle's energy from the gas", "definition": "The energy of the saddle less that of the reactants apart. It's negative where the saddle lies below the gas's level.", "eV": {"r²SCAN+rVV10": -0.33, "HSE06-D3(BJ)": -0.49, "rev-vdW-DF2": -0.29, "RPBE": 0.48}, "agreement": "The slab's 3 methods with dispersion agree on the sign, and span 0.20 eV, or 61% of r²SCAN+rVV10's value. RPBE, without dispersion, has the opposite sign to r²SCAN+rVV10.", "zero_point_term_to_add_eV": {"r²SCAN+rVV10": 0.03}}, {"quantity": "reverse barrier", "definition": "The energy of the saddle less that of the path's end.", "eV": {"r²SCAN+rVV10": 1.92, "HSE06-D3(BJ)": 1.95, "rev-vdW-DF2": 1.8, "RPBE": 1.73}, "agreement": "The slab's 3 methods with dispersion span 0.15 eV, or 8% of r²SCAN+rVV10's value.", "zero_point_term_to_add_eV": {"r²SCAN+rVV10": 0.0}}, {"quantity": "largest rise", "definition": "Each method's own largest rise from one state to a later one, between the reactants and the products, among the states that it calculated. In r²SCAN+rVV10 it's from the path's start to the saddle.", "eV": {"r²SCAN+rVV10": 0.35, "HSE06-D3(BJ)": 0.34, "rev-vdW-DF2": 0.36, "RPBE": 0.48}, "agreement": "The slab's 3 methods with dispersion span 0.02 eV, or 6% of r²SCAN+rVV10's value.", "zero_point_term_to_add_eV": {"r²SCAN+rVV10": 0.01}}, {"quantity": "adsorption energy", "definition": "The energy of the path's start less that of the reactants apart. It's negative where the gas binds, before it reacts. Only places near the reacting sites were searched.", "eV": {"r²SCAN+rVV10": -0.68, "HSE06-D3(BJ)": -0.83, "rev-vdW-DF2": -0.65, "RPBE": 0.03}, "agreement": "The slab's 3 methods with dispersion agree on the sign, and span 0.18 eV, or 26% of r²SCAN+rVV10's value.", "zero_point_term_to_add_eV": {"r²SCAN+rVV10": 0.02}}, {"quantity": "reaction energy", "definition": "The energy of the path's end less that of the reactants apart. It's negative where the step releases energy. The product is the minimum in which this path ends, and may not be the lowest.", "eV": {"r²SCAN+rVV10": -2.25, "HSE06-D3(BJ)": -2.44, "rev-vdW-DF2": -2.09, "RPBE": -1.24}, "agreement": "The slab's 3 methods with dispersion agree on the sign, and span 0.35 eV, or 16% of r²SCAN+rVV10's value. RPBE, without dispersion, has the same sign as r²SCAN+rVV10.", "zero_point_term_to_add_eV": {"r²SCAN+rVV10": 0.04}}, {"quantity": "reaction energy to the lowest product found", "definition": "The same equation's energy, to the lowest product of a separate search over sites and conformers, which a learned potential proposed and DFT relaxed. No path to that product was calculated. This case's series take this value. Its route or site, before it relaxed: with the molecule's Si brought to a Si atom bonded to three Si, and its Cl to a Si atom bonded to three Si, across the bond between those. In it Si50 is bonded to Si73, Si41, Si42 and Si53; Si53 is bonded to Cl86, Si45, Si44 and Si50; Si73 is bonded to C82, C78, C74 and Si50; Cl86 is bonded to Si53.", "eV": {"r²SCAN+rVV10": -2.34, "HSE06-D3(BJ)": -2.53, "rev-vdW-DF2": -2.18, "RPBE": -1.34}, "agreement": "The slab's 3 methods with dispersion agree on the sign, and span 0.35 eV, or 15% of r²SCAN+rVV10's value. RPBE, without dispersion, has the same sign as r²SCAN+rVV10."}], "rate_constants": {"about": "log₁₀ of rates in s⁻¹ over one saddle at one site, by harmonic transition-state theory. Each takes its method's energies, and r²SCAN+rVV10's quantum vibrations of the atoms that the zero-point terms cover, with those under 50 cm⁻¹ raised to that. The spread is that of the methods with dispersion. It isn't the whole error, since tunnelling, other paths, anharmonic motion and the other atoms' entropy are left out. None is given where a barrier is too low for the theory, or from a molecule that the method binds by under 3kT. They haven't been checked against measurements, and aren't rates of growth or etching.", "tables": [{"of": "From the gas over the saddle. It's for a free site and an ideal gas at 1 Torr, and holds while adsorbed molecules mostly desorb again. None is given where they would mostly fill the site.", "rates": [{"celsius": 100, "log10_per_second": {"r²SCAN+rVV10": 3.7, "HSE06-D3(BJ)": null, "rev-vdW-DF2": 3.2, "RPBE": -7.2}}, {"celsius": 200, "log10_per_second": {"r²SCAN+rVV10": 3.0, "HSE06-D3(BJ)": 4.6, "rev-vdW-DF2": 2.5, "RPBE": -5.7}, "spread_in_decades": 2.1}, {"celsius": 300, "log10_per_second": {"r²SCAN+rVV10": 2.5, "HSE06-D3(BJ)": 3.9, "rev-vdW-DF2": 2.1, "RPBE": -4.6}, "spread_in_decades": 1.8}, {"celsius": 400, "log10_per_second": {"r²SCAN+rVV10": 2.2, "HSE06-D3(BJ)": 3.4, "rev-vdW-DF2": 1.9, "RPBE": -3.9}, "spread_in_decades": 1.5}]}, {"of": "From the path's start over the saddle. The molecule can desorb instead, so this doesn't rank gases by how readily they react.", "rates": [{"celsius": 100, "log10_per_second": {"r²SCAN+rVV10": 6.9, "HSE06-D3(BJ)": 7.1, "rev-vdW-DF2": 6.8, "RPBE": null}, "spread_in_decades": 0.3}, {"celsius": 200, "log10_per_second": {"r²SCAN+rVV10": 7.9, "HSE06-D3(BJ)": 8.0, "rev-vdW-DF2": 7.9, "RPBE": null}, "spread_in_decades": 0.1}, {"celsius": 300, "log10_per_second": {"r²SCAN+rVV10": 8.6, "HSE06-D3(BJ)": 8.7, "rev-vdW-DF2": 8.5, "RPBE": null}, "spread_in_decades": 0.2}, {"celsius": 400, "log10_per_second": {"r²SCAN+rVV10": 9.0, "HSE06-D3(BJ)": 9.1, "rev-vdW-DF2": 9.0, "RPBE": null}, "spread_in_decades": 0.1}]}, {"of": "Backwards from the path's end over the saddle.", "rates": [{"celsius": 100, "log10_per_second": {"r²SCAN+rVV10": -13.8, "HSE06-D3(BJ)": -14.2, "rev-vdW-DF2": -12.2, "RPBE": -11.1}, "spread_in_decades": 2.0}, {"celsius": 200, "log10_per_second": {"r²SCAN+rVV10": -8.3, "HSE06-D3(BJ)": -8.6, "rev-vdW-DF2": -7.0, "RPBE": -6.2}, "spread_in_decades": 1.6}, {"celsius": 300, "log10_per_second": {"r²SCAN+rVV10": -4.7, "HSE06-D3(BJ)": -5.0, "rev-vdW-DF2": -3.7, "RPBE": -3.0}, "spread_in_decades": 1.3}, {"celsius": 400, "log10_per_second": {"r²SCAN+rVV10": -2.2, "HSE06-D3(BJ)": -2.4, "rev-vdW-DF2": -1.3, "RPBE": -0.7}, "spread_in_decades": 1.1}]}]}, "notes": ["HSE06-D3(BJ)'s values are less sure, since the program warned of the surface before the step, the path's start, the saddle and the path's end (dispersion reference change)."], "states": {"about": "All of these are r²SCAN+rVV10's, unless a key names another method. An atom's number is its place in the cell, and a bonded neighbour is any atom within about 1.3 times the sum of the covalent radii, which at a saddle can be a mere contact. Energies count from the surface before the step, with any arriving gas far away. An imaginary wavenumber is from DFT's curvature along a direction that the optimiser's model gave, so its size is a lower limit. Bader's charges are left out where their basins were doubtful, and on a slab with covalent bonds between like atoms, where their signs can mislead. Löwdin's are on another scale, and are too positive by the electrons that their orbitals miss, as their mean shows. A slab's gap and edges are those of the whole thin slab at its k-points, surface states and underside included, so they aren't the material's own. Those points omit Γ, so they can overstate even the slab's gap, and serve only to compare states. Where a molecule has no bound empty level, its LUMO is a state of its box. The dipole is the whole cell's, and is positive where its positive end is on top.", "in_order": [{"state": "the surface before the step", "is": "a minimum", "lengths_Å": {"Si50–Si53": 2.34}, "bonded_neighbours_Å": {"Si50": "Si53 2.34, Si42 2.38, Si41 2.38", "Si53": "Si45 2.33, Si44 2.33, Si50 2.34"}, "loewdin_charges_e": {"Si50": -0.12, "Si53": 0.24, "mean of all atoms": 0.04}, "gap_eV": {"r²SCAN+rVV10": 0.45, "HSE06-D3(BJ)": 0.81}, "band_edges_from_the_vacuum_eV": {"r²SCAN+rVV10": {"highest_filled": -5.35, "lowest_empty": -4.9}, "HSE06-D3(BJ)": {"highest_filled": -5.51, "lowest_empty": -4.7}}, "dipole_e_Å": -0.23}, {"state": "the arriving gas", "is": "a molecule of SiC₃H₉Cl", "lengths_Å": {"Si73–Cl86": 2.08}, "bonded_neighbours_Å": {"Si73": "C78 1.86, C82 1.86, C74 1.86, Cl86 2.08", "Cl86": "Si73 2.08"}, "loewdin_charges_e": {"Si73": 1.26, "Cl86": -0.31, "mean of all atoms": 0.04}, "homo_lumo_gap_eV": {"r²SCAN+rVV10": 7.09, "HSE06-D3(BJ)": 7.36}}, {"state": "the path's start", "is": "a minimum", "energy_eV": -0.68, "lengths_Å": {"Si73–Si50": 4.13, "Cl86–Si53": 2.44, "Si73–Cl86": 2.17, "Si50–Si53": 2.41}, "bonded_neighbours_Å": {"Si50": "Si41 2.39, Si42 2.39, Si53 2.41", "Si53": "Si44 2.35, Si45 2.35, Si50 2.41, Cl86 2.44", "Si73": "C82 1.85, C78 1.85, C74 1.85, Cl86 2.17", "Cl86": "Si73 2.17, Si53 2.44"}, "loewdin_charges_e": {"Si50": -0.23, "Si53": 0.26, "Si73": 1.25, "Cl86": -0.12, "mean of all atoms": 0.04}, "gap_eV": {"r²SCAN+rVV10": 0.59, "HSE06-D3(BJ)": 0.95}, "dipole_e_Å": 0.63}, {"state": "the saddle", "is": "a saddle", "energy_eV": -0.33, "lengths_Å": {"Si73–Si50": 2.97, "Cl86–Si53": 2.23, "Si73–Cl86": 2.41, "Si50–Si53": 2.37}, "angles_deg": {"Cl86–Si73–Si50": 76, "Si53–Si50–Si73": 87, "Si73–Cl86–Si53": 105, "Si50–Si53–Cl86": 93}, "imaginary_wavenumber_per_cm": 102, "bonded_neighbours_Å": {"Si50": "Si53 2.37, Si41 2.37, Si42 2.37", "Si53": "Cl86 2.23, Si45 2.35, Si44 2.35, Si50 2.37", "Si73": "C78 1.86, C82 1.86, C74 1.88, Cl86 2.41", "Cl86": "Si53 2.23, Si73 2.41"}, "loewdin_charges_e": {"Si50": -0.17, "Si53": 0.29, "Si73": 1.15, "Cl86": -0.12, "mean of all atoms": 0.04}, "gap_eV": {"r²SCAN+rVV10": 0.59, "HSE06-D3(BJ)": 0.96}, "dipole_e_Å": 0.33}, {"state": "the path's end", "is": "a minimum", "energy_eV": -2.25, "lengths_Å": {"Si73–Si50": 2.37, "Cl86–Si53": 2.09, "Si73–Cl86": 4.4, "Si50–Si53": 2.42}, "bonded_neighbours_Å": {"Si50": "Si42 2.37, Si41 2.37, Si73 2.37, Si53 2.42", "Si53": "Cl86 2.09, Si44 2.36, Si45 2.36, Si50 2.42", "Si73": "C74 1.87, C78 1.87, C82 1.87, Si50 2.37", "Cl86": "Si53 2.09"}, "loewdin_charges_e": {"Si50": -0.03, "Si53": 0.38, "Si73": 0.99, "Cl86": -0.24, "mean of all atoms": 0.04}, "gap_eV": {"r²SCAN+rVV10": 0.61, "HSE06-D3(BJ)": 0.97}, "dipole_e_Å": 0.01}]}, "structures": {"about": "Positions in Å of the reacting groups and the atoms that hold them, with the vacuum along +z. The slab is periodic in its plane, so two bonded atoms may be printed a cell apart. The minima and saddles are r²SCAN+rVV10's.", "the path's start": "Si41 4.24 6.80 13.76; Si42 6.79 9.35 13.76; Si44 6.65 4.10 13.73; Si45 9.49 6.94 13.73; Si50 5.87 7.72 15.24; Si53 7.52 6.06 14.68; Si73 7.58 5.99 18.57; C74 8.51 5.04 19.87; H75 8.20 5.37 20.86; H76 8.32 3.97 19.80; H77 9.59 5.20 19.78; C78 5.78 5.59 18.54; H79 5.33 5.86 19.50; H80 5.27 6.15 17.75; H81 5.61 4.52 18.37; C82 7.99 7.79 18.56; H83 7.70 8.24 19.51; H84 9.06 7.95 18.40; H85 7.44 8.30 17.76; Cl86 8.43 5.16 16.76", "the saddle": "Si41 4.21 6.78 13.74; Si42 6.80 9.38 13.74; Si44 6.65 4.09 13.75; Si45 9.50 6.94 13.75; Si50 5.93 7.66 15.12; Si53 7.58 6.01 14.74; Si73 6.39 7.21 18.02; C74 7.10 6.52 19.61; H75 6.60 7.03 20.44; H76 6.93 5.45 19.72; H77 8.17 6.71 19.71; C78 4.60 6.68 18.00; H79 4.26 6.51 19.02; H80 3.97 7.43 17.51; H81 4.49 5.74 17.45; C82 6.90 9.00 17.99; H83 7.09 9.36 19.00; H84 7.82 9.13 17.42; H85 6.14 9.62 17.51; Cl86 7.91 5.69 16.92", "the path's end": "Si41 4.20 6.75 13.71; Si42 6.84 9.39 13.71; Si44 6.67 4.12 13.75; Si45 9.47 6.92 13.75; Si50 5.97 7.62 15.02; Si53 7.68 5.91 14.90; Si73 5.19 8.42 17.12; C74 6.03 7.53 18.54; H75 5.65 7.93 19.48; H76 5.84 6.46 18.51; H77 7.11 7.67 18.52; C78 3.34 8.13 17.17; H79 2.92 8.52 18.11; H80 2.83 8.64 16.35; H81 3.09 7.07 17.11; C82 5.55 10.25 17.18; H83 5.19 10.68 18.12; H84 6.62 10.46 17.12; H85 5.06 10.79 16.37; Cl86 8.29 5.30 16.80"}, "notes_on_the_results": {"doubts": ["The program warned of the lowest product in HSE06-D3(BJ) (dispersion reference change)."]}, "run_times": ["search for the step's paths with the learned potential PET-MAD and D3(BJ) (86 atoms): 4,101 s on 16 vCPUs (AMD EPYC).", "first guesses at the step's saddles with the learned potential PET-MAD and D3(BJ) (86 atoms): 198 s on 16 vCPUs (Intel Xeon).", "searches for saddles and their ends with a learned potential, and not DFT, 3 runs (86 atoms): 16 to 234 s each on one shared H100.", "turning groups about their bonds, with no energies: 2 s on 4 vCPUs (AMD EPYC).", "relaxations with a learned potential, and not DFT, 2 runs (86 atoms): 21 to 35 s each on one shared H100.", "checks of the proposed structures with the learned potential PET-MAD and D3(BJ), 2 runs (86 atoms): 18 to 144 s each on 8 vCPUs (AMD EPYC).", "r²SCAN+rVV10 relaxation in our DFT code, with the learned potential PET-MAD choosing the steps, 9 runs (72 to 86 atoms): 38 to 128 s each on 16 vCPUs (AMD EPYC).", "r²SCAN+rVV10 single point in our DFT code, with a search for lower electronic states, 12 runs (72 to 86 atoms): 53 to 158 s each on 16 vCPUs (AMD EPYC, Intel Xeon).", "r²SCAN+rVV10 relaxation of a molecule in our DFT code, with the learned potential PET-MAD choosing the steps (14 atoms): 22 s on 8 vCPUs (AMD EPYC).", "r²SCAN+rVV10 single point of a molecule in our DFT code, with a search for lower electronic states (14 atoms): 30 s on 8 vCPUs (AMD EPYC).", "r²SCAN+rVV10 search for saddles and their ends in our DFT code, with the learned potential PET-MAD choosing the steps (86 atoms): 858 s on 16 vCPUs (Intel Xeon).", "search for the lowest product with the learned potential PET-MAD and D3(BJ) (86 atoms): 354 s on 16 vCPUs (AMD EPYC).", "rev-vdW-DF2 single point in our DFT code, with a search for lower electronic states, 2 runs (72 to 86 atoms): 59 to 92 s each on 16 vCPUs (AMD EPYC).", "RPBE single point in our DFT code, with a search for lower electronic states, 2 runs (72 to 86 atoms): 63 to 69 s each on 16 vCPUs (AMD EPYC, Intel Xeon).", "HSE06-D3(BJ) single point in our DFT code, with a search for lower electronic states, 2 runs (72 to 86 atoms): 13 to 18 s each on one H200.", "rev-vdW-DF2 single point of a molecule in our DFT code, with a search for lower electronic states (14 atoms): 29 s on 8 vCPUs (AMD EPYC).", "RPBE single point of a molecule in our DFT code, with a search for lower electronic states (14 atoms): 21 s on 8 vCPUs (AMD EPYC).", "HSE06-D3(BJ) single point of a molecule in our DFT code, with a search for lower electronic states (14 atoms): 35 s on 8 vCPUs (AMD EPYC).", "rev-vdW-DF2 single points on 3 structures in our DFT code, with a search for lower electronic states (86 atoms): 279 s on 16 vCPUs (AMD EPYC).", "RPBE single points on 3 structures in our DFT code, with a search for lower electronic states (86 atoms): 213 s on 16 vCPUs (AMD EPYC).", "HSE06-D3(BJ) single points on 3 structures in our DFT code, with a search for lower electronic states (86 atoms): 47 s on one H200.", "r²SCAN+rVV10 force constants by finite differences in our DFT code, 4 runs (72 to 86 atoms): 302 to 1,469 s each on 16 vCPUs (AMD EPYC, Intel Xeon).", "r²SCAN+rVV10 force constants by finite differences in our DFT code (14 atoms): 352 s on 8 vCPUs (AMD EPYC)."]}